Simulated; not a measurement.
{"formula": "NaTl2InCl4", "space_group": "P2/m", "property": "band gap", "method": {"name": "HSE06, without phonons or spin–orbit coupling, but for the values that name the coupling", "program": "dft", "known_error": "In our tests on 150 semiconductors to which it gave 1 to 4 eV, HSE06 missed the measured gap by 0.3 eV on average, and was up to about 1 eV too narrow in ionic ones."}, "notes": ["The change that spin–orbit coupling makes to the gap is from HSE06 made self-consistent with it.", "In our tests on five halides of Tl or Pb, HSE06's gap with the coupling was 0.4 to 1.0 eV narrower than the measured one.", "Coordinates of k are in the reciprocal axes of the conventional cell."], "values": {"band_gap_eV": 2.03, "gap_type": "indirect", "valence_top_at": "Γ", "conduction_bottom_at": "zone-boundary point k = (0.5, 0.5, −0.5)", "least_direct_gap_eV": 2.07, "least_direct_gap_at": "zone-boundary point k = (0.5, 0.5, −0.5)", "band_gap_with_spin_orbit_eV": 1.88, "least_direct_gap_with_spin_orbit_eV": 1.92}, "structure": {"cell": {"a": 7.559, "b": 4.283, "c": 7.656, "beta": 108.43}, "sites": [["Na", "1a", 0, 0, 0], ["Tl", "1e", 0.5, 0.5, 0], ["Tl", "1g", 0.5, 0, 0.5], ["In", "1f", 0, 0.5, 0.5], ["Cl", "2m", 0.2305, 0, 0.7651], ["Cl", "2n", 0.2228, 0.5, 0.2248]], "relaxed_in": "r²SCAN+rVV10", "starting_structure": "a calculated one from the Alexandria database"}, "ground_state": {"method": "r²SCAN+rVV10", "program": "dft", "energy_above_hull_meV_per_atom": 76, "band_gap_eV": 1.55, "band_gap_with_spin_orbit_eV": 1.39, "magnetic_order": "none"}, "run_times": {"this_property": ["HSE06 single point with band energies (8 atoms, 48 k-points, bands at 1 k-point): 18 s on 16 vCPUs (Intel Xeon).", "HSE06 single point (8 atoms, 16 k-points): 8 s on 16 vCPUs (Intel Xeon).", "HSE06+SOC single point (8 atoms, 16 k-points): 61 s on 16 vCPUs (Intel Xeon).", "Together these used 23 vCPU-minutes."]}}